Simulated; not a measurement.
{"formula": "TlAlF4", "space_group": "I4/mcm", "property": "elastic stiffness", "method": {"name": "r²SCAN, from the stresses under small strains with the atoms relaxed, at 0 K", "program": "dft", "known_error": "In our tests of r²SCAN on semiconductors and insulators without moments, the bulk modulus was typically 6% from the measured one (167 crystals), and the shear modulus 4%, mostly too high (57)."}, "notes": ["The values leave out spin–orbit coupling.", "The remaining notes are on the crystal's structure and ground state.", "Without spin–orbit coupling, the gap in r²SCAN of a halide of Tl or Pb is typically about 10% too narrow.", "With spin–orbit coupling a gap in r²SCAN is usually too narrow, so it needn't be nearer the real one than the gap without."], "caution": "Some of these results are doubtful; see the notes after them.", "structure": {"cell": {"a": 5.094, "c": 12.707}, "sites": [["Tl", "4b", 0, 0.5, 0.25], ["Al", "4c", 0, 0, 0], ["F", "8f", 0, 0, 0.1394], ["F", "8h", 0.2052, 0.7052, 0]], "relaxed_in": "r²SCAN", "starting_structure": "a calculated one from the Materials Project"}, "values": {"bulk_modulus_GPa": null, "shear_modulus_GPa": null, "young_modulus_GPa": null, "poisson_ratio": null, "elastically_stable": null, "elastic_constants_GPa": null, "density_g_per_cm3": 6.19}, "measured": ["Measured on TlAlF4 (phase not stated): density 6.1 g/cm³.", "Measured on TlAlF4 (tetragonal, P4/mmm): density 6.09 g/cm³."], "ground_state": {"method": "r²SCAN", "program": "dft", "energy_above_hull_meV_per_atom": 0, "magnetic_order": "none"}, "notes_on_the_results": {"notes": ["A strain of about 1% moves atoms by up to 0.33 Å, and that cell ends about 3 meV per atom below the relaxed crystal. So the crystal is unstable, or only a small barrier keeps it from a lower structure, and there are no reliable elastic constants. Atoms of the site F1, counting that element's sites in the structure's order, move furthest, one of them roughly along b, under the strain ε₂ = −1%, ε₅ = +1.5% (x along a and y in the plane of a and b).", "A linear fit to the stresses all the same gives, in GPa, C₁₁ = 95.5, C₁₂ = 27.5, C₁₃ = 30.1, C₃₃ = 92.3, C₄₄ = 5.1, C₆₆ = 70.3 (atoms relaxed under strains of about 1%, x along a and y in the plane of a and b). Hill's mean of those gives a bulk modulus of 51.0 GPa and a shear modulus of 19.9 GPa. These numbers may be far off, and don't count as results.", "That fit includes the lower structure's stress, so its numbers aren't this crystal's."]}, "run_times": {"this_property": ["r²SCAN relaxation in a fixed cell for the elastic constants, 4 runs (12 atoms, 147 k-points): from 9 s (3 steps) to 20 s (7 steps) on 16 vCPUs (AMD EPYC), summing to 58 s."]}}